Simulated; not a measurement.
{"formula": "Mn2Pd6Cu", "space_group": "Fmmm", "property": "orbital make-up of the electronic states", "method": {"name": "r²SCAN, with Löwdin's projections of the states", "program": "our DFT code", "known_error": "In our tests on 61 crystals, our DFT code and VASP agreed within 0.05 eV on a centre and 1 point on a share nine times in ten, but another choice of orbitals often changes a share by 10 to 60% of itself, and typically moves a centre by 0.1 eV, or by 0.3 for an early metal's d and 0.7 for a metal's p."}, "notes": ["Our DFT code projects the states on free atoms' orbitals, made orthogonal by Löwdin's method, and our own script averages over energy, so counts and shares are approximate.", "A shell's centre is the mean energy of the middle 80% of its filled states, over all its element's atoms, and its marks are the means around their 10% and 90% points. Its count includes its share of the bonds, so a formally empty shell has one too.", "Energies are from the Fermi level, and states are counted down to −12 eV. A shell may have gaps between its marks, so its centre is a mean and needn't be a level. Weight in a distant band can pull a mark far out, and the centre too.", "Densities of states are of both spins, and are converged to about 5%, except beside narrow peaks and in dips. Those at the Fermi level are averaged over about 0.1 eV, so beside a steep edge they take in its tail.", "The rest of the states lies in shells that aren't named, such as most elements' outer s, or in no orbital, as between the atoms. Most metals' empty p shells aren't projected on, so their neighbours' counts and shares take in part of that weight.", "The remaining notes are on the crystal's structure and ground state.", "r²SCAN can give a metal moments that are too large, or that the real one lacks, and can choose the wrong order."], "structure": {"cell": {"a": 3.991, "b": 10.982, "c": 11.864}, "sites": [["Mn", "8i", 0, 0, 0.3369], ["Pd", "8h", 0, 0.3405, 0], ["Pd", "16m", 0, 0.1593, 0.1664], ["Cu", "4a", 0, 0, 0]], "relaxed_in": "r²SCAN", "starting_structure": "a calculated one from the Alexandria database"}, "values": {"filled_shells": {"Mn 3d": {"electrons_per_atom": 5.4, "centre_eV": -3.03, "lower_mark_eV": -4.7, "upper_mark_eV": -1.1}, "Pd 4d": {"electrons_per_atom": 9.4, "centre_eV": -2.65, "lower_mark_eV": -4.6, "upper_mark_eV": -0.8}, "Cu 3d": {"electrons_per_atom": 9.8, "centre_eV": -2.33, "lower_mark_eV": -4.0, "upper_mark_eV": -1.1}}, "states_at_the_fermi_level_per_eV_per_atom": 0.43, "mean_states_per_eV_per_atom_in_ranges_from_the_fermi_level": {"−1.5 to 0 eV": 1.47, "−0.3 to 0 eV": 0.55, "0 to 0.3 eV": 0.35, "0 to 1.5 eV": 0.3}, "shares_at_the_fermi_level_percent": {"Pd 4d": 61, "Mn 3d": 8, "Cu 3d": 3, "the rest": 28}, "states_at_the_fermi_level_per_eV_per_atom_of_its_element": {"Mn 3d": 0.15, "Pd 4d": 0.39, "Cu 3d": 0.12}}, "ground_state": {"method": "r²SCAN", "program": "our DFT code", "energy_above_hull_meV_per_atom": 12, "magnetic_order": "antiferromagnetic"}, "notes_on_the_results": {"notes": ["Within 1.5 eV of the Fermi level the density of states, per eV and atom and averaged over about 0.1 eV, is highest (2.46) at −1.20 eV. Within 1.5 eV of the Fermi level it is lowest (0.23) at +1.10 eV.", "The remaining notes are on the crystal's structure and ground state.", "Another structure of this formula, one from Alexandria in space group P4_2/mnm, lies 9 meV per atom below the crystal."]}, "run_times": {"this_property": ["Our DFT code, r²SCAN single point with density of states (9 atoms, 10×10×10 k-mesh, 18×18×18 k-mesh for the density of states, spin-polarised): 3.7 min on 16 vCPUs (AMD EPYC)."]}}